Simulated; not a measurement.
{"defect": "a dangling bond on Si, backed by three N", "passivant": "F", "place": "5.0 Å into the amorphous Si₃N₄ from interface 2, GaN(1-100) under Si₃N₄", "stack": "Si₃N₄ on GaN(1-100)", "series": ["one dangling bond's passivants (at H168, a dangling bond on Si, backed by three N) in a stack of Si₃N₄ on GaN(1-100), by the passivant", "F on the dangling bonds in a stack of Si₃N₄ on GaN(1-100)"], "model": "The clean cell has 298 atoms and is 12.7 × 10.4 Å in the plane. It repeats 13 Å of GaN and 11 Å of amorphous Si₃N₄, with no vacuum. In the plane the GaN has r²SCAN's lattice constant (a = 3.184 Å). The film is one small, fully bonded network of about 2.8 g/cm³, which stands in for the glass. 10% of its atoms are H, which its band edges and permittivity leave out. Each face has seven Ga–N and seven N–Si bonds to the film. In r²SCAN the highest filled level, which lies mostly on N in the film, is 0.8 eV over the channel's valence edge. One H bridges Ga and Si. The cell is one of 48 networks that were annealed by switching bonds under a model of springs, with 18 H atoms on chosen sorts of site. The learned potential PET-MAD relaxed the lowest, and r²SCAN chose among eight for a low energy, a clean gap, a small field in the channel and a usual density. The cell was aged until 47 anneals and pushes with PET-MAD proposed nothing that r²SCAN put 0.01 eV lower. r²SCAN then relaxed its atoms and its period. A real interface has many local structures, and this is only one.", "method": "Plane-wave PAW DFT in our DFT code, with waves that fade out about a cutoff of 510 eV and end at 561, the one k-point (¼, ¼, ¼) and 0.01 eV of Gaussian smearing. The meta-GGA r²SCAN and the screened hybrid HSE06 each relaxed all the atoms, at a fixed lattice. The learned potential PET-MAD, which knows no charge, relaxed 12 starts of the bare defect and 40 with the passivant, and proposed their forms. Rough neutral single points, and then the relaxed states' orbitals, suggested which charges could be stable with the Fermi level between about 0.7 and 4.8 eV on HSE06's scale below. No charge past ±4 was tried, nor past ±2 in a cell that differs from the clean one only by an O atom or an added H. r²SCAN relaxed the likeliest forms, and any that were built by rule, with the charge +1, 0 or −1 when bare and +2, +1 or 0 with the passivant. In each charge that the passivated one held, it also relaxed any new form among the lowest two that another learned potential found from those forms and 32 or more distortions. For the passivated defect that search had two rounds, whose starts and forms are counted together, repeats included. The second had more and other distortions, and handed up to twice as many forms to r²SCAN. HSE06 relaxed the lowest of them, and further starts. Each charge's lowest state was then solved again with a free spin and a search for lower electronic states. A charge counts only if it stays at the defect, and its periodic images are removed by this study's own solution of Komsa and Pasquarello's model for layered dielectrics. The single points are only of the charges that HSE06 holds. So small a cell can't show a shallow level. A layer's band edges are calculated apart, in the same functional on a k-mesh, and lined up by the potential at its inner atoms. They are the bulk material's, and lack a thin layer's confinement, though a monolayer's are those of the lone sheet. A crystal's have r²SCAN's shift from spin–orbit coupling, which nothing else has, and a glass's lie in the tails of its bands. No energy has vibrations or temperature.", "known_errors": "Against 10 measured activation energies of H₂'s reaction with dangling bonds and of the H's loss, with zero-point terms, HSE06 was 0.35 eV off on average (16% of their size). That missed our marks, but beat predicting no change between like cases. The others' mean misses were: HISS 0.36 eV (17%), r²SCAN 0.39 eV (18%). At the Si and Ge of a channel, its barriers counted from H₂ in the gas were on average 0.33 eV too low (21%), and its energies to free an H atom 0.48 eV too high (18%). Some of the measured barriers count from H₂ dissolved in the oxide, which could move that first error by 0.1 eV (6%) either way. Those are all in Si, SiGe, SiC or SiO₂, and no other material's, passivant's or step's energy was checked. r²SCAN's anharmonic X–H stretches were on average 2.6% from 12 measured ones, some of them on free surfaces. That failed our check, as it did no better between like cases than predicting no change. Against 10 measured levels of dangling bonds at Si and SiC under SiO₂, HSE06 was 0.58 eV off on average (28% of the gap). That failed our check, as it did no better between like cases than predicting no change. On Si its +1/0 levels were on average 0.31 eV too low (28%), and its 0/−1 levels 0.13 eV too high (12%). On SiC those of a C adatom over a second-layer C, which may not be the measured centre, were 2.01 eV too high (62%). On the hollow site, which was tried afterwards, its +1/0 level was 0.43 eV too low (13%), and its 0/−1 level 0.92 eV too high (28%). Against 46 measured levels of main-group defects in bulk crystals, placed in the middle of such stacks' channels, HSE06 gave a value for 43, and was 0.13 eV off on average (7% of the gap). That missed our marks, but beat predicting no change between like cases. Against 24 measured levels of transition metals placed likewise, HSE06 was 0.18 eV off on average (13% of the gap). That passed our check. Against 9 measured levels in insulators, which are less surely assigned, HSE06 gave a value for 7, and was 0.54 eV off on average (8% of the insulator's calculated gap), mostly too low. That missed our marks, but beat predicting no change between like cases. Against 36 measured valence offsets at insulators, HSE06 was 0.73 eV off on average (36% of their size), mostly too low. That missed our marks, but beat predicting no change between like cases. HSE06's isotropic hyperfine couplings were a median of 22% from 9 measured ones. That missed our marks, but beat predicting no change between like cases. At the nitride's K centre (a dangling bond on Si with three N behind it), HSE06 had the neutral's spin on that Si, as measured, at 6 of 6 sites, and the measured negative U at 2 of 6 sites (with no value at 1). The mean of its two levels was 1.22 eV too low (27% of the gap). This is no independent check. A 4×4 k-mesh moved r²SCAN's formation energies of seven defects by up to 0.03 eV (about 1%) in a stack on Si that is 12 Å wide, and a Si vacancy's by 0.18 eV (about 5%) in one of 11 Å. The search for forms had one round unless the method says two, and it can miss a lower one, above all in a glass. After one round, a harder search put some charge over 0.1 eV lower in r²SCAN in 18 of 70 random defects, by 0.55 eV on average (19% of those formation energies) and up to 1.3. After two, a third round did so in 8 of 50 others, by 0.47 eV on average (23% of those formation energies) and up to 1.0. A state with fewer than two unpaired electrons had our DFT code's light search for lower electronic states, and its standard one lowered none of 180 such states. In 139 defects, VASP's r²SCAN levels on the same structures differed by 0.02 eV on average (0.8% of the first layer's HSE06 gap). In 73 cases drawn at random, a wider search from another seed found a passivated form over 0.1 eV lower in r²SCAN for 21, by up to 3.44 eV (74% of its binding energy). In 69 cases, VASP's r²SCAN binding energy on the same structures differed by 0.03 eV on average (0.5%).", "notes": ["The stack was built round an H atom at this site, so a larger passivant may have less room than one that was there as the insulator grew.", "In each charge the search preferred forms in which the passivant stays as a cap on that atom. One with other bonds can be lower.", "The lone interstitial: In HSE06's charge −1 it brings the new bonds Si165–N177, H178–N266 and Si194–F299. Charge +1 is lower in part of the gap, with holes in a new bond between two of the stack's anions beside the F. In HSE06's charge −1 one of the stack's own H atoms has left its bond (N177–H178), which makes another defect. Its energy and levels include that reaction.", "In HSE06 the valence band of amorphous Si₃N₄ reaches into the gap of GaN, to 0.92 eV, so a level or a Fermi level under that lies in that band.", "Bare: The defect may have further levels in its own layer's wider gap, since a charge whose orbital lies in the bands of GaN can't be kept on it here.", "Bare: At a level outside the gap of GaN, one of the two charges would in time give its carrier to those bands. It stays at the defect here, since this thin cell's gap is wider or its own atoms hold it.", "With the passivant: Other charges were tried only in r²SCAN, which gave none that HSE06 took up. This cell can't show a shallow level.", "With the passivant: The defect may have further levels in its own layer's wider gap, since a charge whose orbital lies in the bands of GaN can't be kept on it here."], "conventions": "Edges, levels and orbitals count from each functional's own valence edge of GaN, where that layer comes nearest to the bare defect, though a lone interstitial inside that layer counts from the edge at its own place. A built-in field makes that edge vary with depth, which moves any energy that changes the charge. A binding energy is what it takes to remove the passivant, and a reaction energy is negative where passivation gives energy off. An energy at an edge or at mid-gap has the Fermi level there in GaN, and each defect in its lowest held charge. Atoms keep their numbers in the clean stack, added ones follow those, and z runs across the layers. Each near atom is at its periodic image nearest the defect, so a bond may cross the cell's edge. An IAO charge is an atom's charge in our DFT code's intrinsic atomic orbitals.", "band_edges_eV": {"HSE06": {"GaN": {"valence": 0.0, "conduction": 3.21}, "amorphous Si₃N₄": {"valence": 0.92, "conduction": 5.37}}, "HISS": {"GaN": {"valence": 0.0, "conduction": 4.06}, "amorphous Si₃N₄": {"valence": 0.87, "conduction": 6.14}}, "TASK": {"GaN": {"valence": 0.0, "conduction": 3.11}, "amorphous Si₃N₄": {"valence": 1.0, "conduction": 5.51}}, "r²SCAN": {"GaN": {"valence": 0.0, "conduction": 2.36}, "amorphous Si₃N₄": {"valence": 0.98, "conduction": 4.53}}, "G₀W₀ from HSE06, in the bulk crystal, on HSE06's scale, with no like correction to the defect's levels": {"known_error": "G₀W₀'s edges aren't shown to be better than the hybrids'. It has no vertex terms or vibrations, its gap of Si is 1.41 eV, or 26% over the 1.12 measured at room temperature, and a start from r²SCAN made seven crystals' gaps 6 to 15% narrower.", "GaN": {"valence": -0.8, "conduction": 3.11}}}, "binding_energy_eV": {"against a free F atom": {"with both in charge 0": {"HSE06": 6.17, "HISS": 6.39, "r²SCAN": 6.34}, "at the valence edge": {"HSE06": 2.57, "HISS": 2.51, "r²SCAN": 3.46}, "at mid-gap": {"HSE06": 4.18, "HISS": 4.54, "r²SCAN": 4.64}, "at the conduction edge": {"HSE06": 5.78, "HISS": 6.16, "r²SCAN": 5.83}}, "against interstitial F, as found at one place 4.7 Å into the amorphous Si₃N₄": {"at the valence edge, with that as the fluoride ion": {"HSE06": 2.07, "r²SCAN": 2.08}, "at mid-gap, with that as the fluoride ion": {"HSE06": 2.07, "r²SCAN": 2.08}, "at the conduction edge, with that as the fluoride ion": {"HSE06": 2.07, "r²SCAN": 2.08}, "at the valence edge, with that in its lowest charge, which in HSE06 is +1": {"HSE06": -0.69, "r²SCAN": 0.54}}}, "reaction_energy_at_mid-gap_eV": {"exchanging atoms with F₂ molecules": {"HSE06": -3.4, "HISS": -3.89, "r²SCAN": -3.79}, "from HF, giving off 1/2 H₂": {"HSE06": -0.5, "HISS": -0.85, "r²SCAN": -0.97}}, "effect on the gap of GaN": {"bare, it has the charge +1 across the gap, as a fixed charge or an ionised donor; with the passivant, it is neutral across the gap": ["HSE06", "r²SCAN"], "bare, it has a deep level in the gap; with the passivant, it is neutral across the gap": ["HISS"]}, "lowest_held_charges_as_the_Fermi_level_rises_through_that_gap": {"bare": {"HSE06": ["+1"], "HISS": ["+1", "−1"], "TASK": ["+1"], "r²SCAN": ["+1"]}, "passivated": {"HSE06": ["0"], "HISS": ["0"], "r²SCAN": ["0"]}}, "charge_transition_levels_eV": {"bare": {"+1/0, which are never the lowest together in HSE06": {"HSE06": 3.59, "HISS": 3.88, "TASK": 3.21, "r²SCAN": 2.88}, "+1/−1": {"HSE06": 3.5, "HISS": 3.85, "TASK": 3.37, "r²SCAN": 2.93}, "0/−1, which are never the lowest together in HSE06": {"HSE06": 3.41, "HISS": 3.82, "TASK": 3.53, "r²SCAN": 2.98}}, "passivated": "No deep level was found."}, "agreement_of_the_functionals": {"spread_of_the_binding_energy_at_mid-gap": "0.46 eV, or 11% of HSE06's binding energy", "all_give_the_reaction_with_the_elements_one_sign": true, "all_give_one_effect_on_the_gap": false}, "bare_at_mid-gap_in_HSE06": [{"charge": "+1", "net_spin_moment_mu_B": 0, "atoms": [{"atom": "Si167", "bonds_angstrom": {"N242": 1.701, "N291": 1.71, "N250": 1.806, "N177": 1.933}, "bond_angles_degrees": [90.1, 97.8, 113.6, 114.7, 118.0, 118.8], "iao_charge": 1.48, "iao_charge_in_the_clean_stack": 1.25}], "new_bonds_angstrom": {"Si167–N177": 1.93, "Si204–N250": 2.16}, "largest_move_of_a_host_atom_angstrom": {"within 5 Å": 1.15, "beyond": 0.16}, "included_correction_for_periodic_images_eV": 0.14}], "passivated_in_HSE06": [{"charge": "0", "net_spin_moment_mu_B": 0, "atoms": [{"atom": "F299", "bonds_angstrom": {"Si167": 1.594}, "iao_charge": -0.54}, {"atom": "Si167", "bonds_angstrom": {"F299": 1.594, "N242": 1.716, "N291": 1.757, "N250": 1.766}, "bond_angles_degrees": [100.3, 104.6, 104.9, 111.7, 115.7, 117.2], "iao_charge": 1.58, "iao_charge_in_the_clean_stack": 1.25}], "new_bonds_angstrom": {"Si167–F299": 1.59}, "largest_move_of_a_host_atom_angstrom": {"within 5 Å": 0.09, "beyond": 0.02}, "included_correction_for_periodic_images_eV": 0.0, "near_atoms_angstrom": {"F299": [-0.61, -0.41, -0.31], "Si167": [0.61, 0.41, 0.31], "N291": [0.99, 1.46, -1.05], "N242": [-0.05, 1.19, 1.69], "N250": [1.88, -0.79, 0.58], "Si193": [1.34, 0.47, -2.44], "N293": [1.42, -1.27, -2.15], "H192": [-1.32, -1.75, -1.97], "N274": [-1.34, -2.54, 0.83], "N284": [-2.11, 1.41, -1.6], "Si231": [-1.39, 2.28, 1.39], "Si207": [2.5, -1.55, -0.88], "Si239": [-1.13, -1.69, 2.35], "N254": [0.47, -1.42, 2.75], "N247": [-0.79, 3.19, 0.11], "Si224": [1.9, -1.84, 1.99], "Si194": [0.55, 3.21, -1.03], "H178": [2.52, 2.31, 1.06], "N191": [-2.24, -2.17, -1.88]}}], "higher_forms_with_the_passivant": {"charge 0": {"r²SCAN": [{"eV_higher": 0.1, "net_spin_moment_mu_B": 0, "new_bonds_angstrom": {"Si167–F299": 1.6}}]}}, "charges_tried_and_not_held_with_the_passivant": {"r²SCAN": {"+2": "a hole lay in the stack's own filled states, wholly or in part", "+1": "the charge or a change of bonds went elsewhere in the stack"}}, "run_times": ["r²SCAN relaxation in our DFT code, 8 runs (297 to 298 atoms): 88 to 679 s each on 16 vCPUs (AMD EPYC, Intel Xeon, Intel Xeon 6975P-C).", "search of the defect's forms with the learned potential PET-MAD, 5 runs (297 to 299 atoms): 192 to 936 s each on 16 vCPUs (AMD EPYC, Intel Xeon).", "r²SCAN single point with a search for lower states in our DFT code, 4 runs (297 to 298 atoms): 146 to 1,011 s each on 16 vCPUs (AMD EPYC, Intel Xeon).", "r²SCAN rough single points on the proposed forms in our DFT code, 12 runs (297 to 299 atoms): 76 to 239 s each on 16 vCPUs (AMD EPYC 9755, Intel Xeon, Intel Xeon 6975P-C).", "HSE06 relaxation in our DFT code (298 atoms): 22 s on one H200.", "HSE06 single point with a search for lower states in our DFT code (298 atoms): 43 s on one H200.", "HSE06 relaxation in our DFT code, 3 runs (297 atoms): 797 to 2,550 s each on 16 vCPUs (AMD EPYC, Intel Xeon).", "HSE06 relaxation in our DFT code (297 atoms): 852 s on 32 vCPUs (AMD EPYC).", "HSE06 single point with a search for lower states in our DFT code, 3 runs (297 atoms): 1,089 to 1,499 s each on 32 vCPUs (AMD EPYC, Intel Xeon).", "HISS single point with a search for lower states in our DFT code, 3 runs (297 atoms): 883 to 944 s each on 32 vCPUs (AMD EPYC).", "HISS single point with a search for lower states in our DFT code (298 atoms): 59 s on one H200.", "TASK single point with a search for lower states in our DFT code, 4 runs (297 to 298 atoms): 153 to 417 s each on 16 vCPUs (AMD EPYC, Intel Xeon).", "r²SCAN relaxation in our DFT code, 21 runs (298 to 299 atoms): 12 to 33 s each on one H100.", "relaxations with a learned potential, and not DFT, 8 runs (298 to 299 atoms): 8 to 29 s each on one shared H100.", "r²SCAN single point with a search for lower states in our DFT code, 4 runs (298 to 299 atoms): 13 to 16 s each on one H100.", "HSE06 relaxation in our DFT code, 6 runs (298 to 299 atoms): 18 to 35 s each on one H100.", "HSE06 single point with a search for lower states in our DFT code, 4 runs (298 to 299 atoms): 41 to 46 s each on one H100.", "HISS single point with a search for lower states in our DFT code (298 atoms): 60 s on one H100."]}